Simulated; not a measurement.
{"formula": "Ba3YAs3", "space_group": "P2_1/c", "property": "relaxed structure and formation energy", "method": {"name": "r²SCAN+rVV10", "program": "dft"}, "notes": ["A learned potential took the relaxation's first steps, and DFT finished it. No distortion of lower symmetry was looked for, except any that an order of spins or orbitals brings, so the crystal may be unstable against one.", "The hull is built from a list of measured and predicted phases of these elements, in the same method. Most of those were relaxed by a learned potential and then loosely by DFT, which in a few left the potential's cell as it was.", "In our tests the cohesive energies of 22 transition metals missed by 0.4 eV per atom on average, and a compound carries its elements' errors in proportion.", "A label such as Ba1 counts that element's sites, in the structure's order.", "Our list of phases has no other structure of this formula, so none was compared.", "The gap in r²SCAN+rVV10 is typically 20 to 30% too narrow, by our tests."], "structure": {"cell": {"a": 9.507, "b": 8.279, "c": 13.18, "beta": 94.72}, "sites": [["Ba", "4e", 0.0818, 0.1585, 0.1338], ["Ba", "4e", 0.3313, 0.7345, 0.796], ["Ba", "4e", 0.3969, 0.2318, 0.9221], ["Y", "4e", 0.1648, 0.594, 0.0569], ["As", "4e", 0.0999, 0.0469, 0.3674], ["As", "4e", 0.2638, 0.6026, 0.5175], ["As", "4e", 0.368, 0.0822, 0.6673]], "relaxed_in": "r²SCAN+rVV10", "before_relaxation": {"source": "a calculated one from the Alexandria database", "space_group": "P2_1/c", "cell": {"a": 9.595, "b": 8.364, "c": 13.355, "beta": 94.47}, "sites": [["Ba", "4e", 0.0817, 0.1575, 0.1358], ["Ba", "4e", 0.3353, 0.7349, 0.7982], ["Ba", "4e", 0.3953, 0.2319, 0.9237], ["Y", "4e", 0.1634, 0.5953, 0.0572], ["As", "4e", 0.1017, 0.043, 0.3682], ["As", "4e", 0.2645, 0.6023, 0.5186], ["As", "4e", 0.3641, 0.0814, 0.6681]]}}, "values": {"formation_energy_eV_per_atom": -1.416, "energy_above_hull_meV_per_atom": 74, "cohesive_energy_eV_per_atom": 4.3, "band_gap_eV": 1.6, "gap_is_direct": false, "least_direct_gap_eV": 1.7, "density_g_per_cm3": 4.66, "volume_Å3_per_atom": 36.93, "magnetic_order": "none", "dimensions_of_bonding": 3, "is_polar": false, "nearest_neighbours_Å": {"Y–As": 2.74, "Ba–As": 3.13}, "neighbours": {"Ba1": "5 As at 3.21 to 3.73 Å [distorted BaAs₅ square pyramid; 1 more As at 4.29 Å]", "Ba2": "5 As (4 at 3.13 to 3.39 and 1 at 3.83 Å) and 1 Y at 3.69 Å", "Ba3": "6 As at 3.33 to 3.90 Å [BaAs₆ octahedron, uneven bonds, angles 76 to 101°]", "Y": "4 As at 2.74 to 2.81 Å [YAs₄ tetrahedron, angles 97 to 122°]", "As1": "2 Y at 2.78 and 2.81 Å (83° apart) and 4 Ba (1 at 3.21, 2 at 3.39 and 1 at 3.65 Å)", "As2 and As3": "1 Y at 2.74 to 2.75 Å and 6 Ba at 3.13 to 3.90 Å"}, "shortest_distances_of_other_pairs_Å": {"Y–Y": 3.7}, "lowest_mixture_of_other_formulas": [{"formula": "Ba3As2", "space_group": "I-42d", "share_of_atoms": 0.714, "formation_energy_eV_per_atom": -1.353, "structure_is_by_analogy": true}, {"formula": "YAs", "space_group": "Fm-3m", "share_of_atoms": 0.286, "formation_energy_eV_per_atom": -1.831, "structure_is_from": "the Materials Project"}], "energy_above_that_mixture_meV_per_atom": 74}, "notes_on_the_results": {"notes": ["Through its 5 As, Ba1 shares edges with 5 Ba and 2 Y, and corners with 11 Ba (Ba–As–Ba 104 to 152°) and 3 Y. Through its 5 As, Ba2 shares a face with 1 Ba, edges with 5 Ba and 2 Y, and corners with 10 Ba (Ba–As–Ba 113 to 147°) and 2 Y. Through its 6 As, Ba3 shares a face with 1 Ba, edges with 7 Ba and 2 Y, and corners with 11 Ba (Ba–As–Ba 104 to 152°) and 3 Y. Through its 4 As, Y shares edges with 6 Ba and 1 Y, and corners with 8 Ba.", "The formation energy is relative to bcc Ba, hcp Y (ferromagnetic in r²SCAN+rVV10, unlike the real metal; the moments lower that metal by about 40 meV per Y atom) and grey As.", "No moments survive from a start with parallel spins.", "The band gap is indirect, from a point near k = (0.49, 0.38, −0.03) to the zone-boundary point k = (0, 0.5, 0). The least direct gap lies at the zone-boundary point k = (0, 0.5, 0). Here k is in the reciprocal axes of the conventional cell."], "on_the_method": {"known_error": "On compounds with a large volume per atom in our tests, it missed measured formation enthalpies by 0.06 eV per atom and volumes by 1.7% on average. Its competing phases and elements may have used any of our builds. Put on one zero, their energies agreed within 0.13 meV per atom in nine of ten, but about one magnetic run in fifty ended in another state."}}, "run_times": {"relaxation_and_ground_state": ["The learned potential PET-MAD, first guess at the structure, which DFT may not use (28 atoms): 10 s on 4 vCPUs (AMD EPYC).", "r²SCAN+rVV10 single point (28 atoms, 12 k-points, spin-polarised): 20 s on 16 vCPUs (AMD EPYC).", "r²SCAN+rVV10 relaxation, 2 runs (28 atoms): 18 s (36 k-points, 2 steps) and 21 s (12 k-points, 5 steps) on 16 vCPUs (AMD EPYC).", "r²SCAN+rVV10 single point with band energies, 3 runs (28 atoms, 12 k-points): from 16 s (bands at 15 k-points) to 32 s (bands at 45 k-points) on 16 vCPUs (AMD EPYC), summing to 71 s.", "Together these used 35 vCPU-minutes."]}}